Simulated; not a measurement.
{"formula": "HfTaCr", "space_group": "Imma", "property": "electric field gradients and quadrupole couplings", "method": {"name": "r²SCAN", "program": "dft", "known_error": "In our tests on 74 crystals, none a known magnet or with a U, 83 quadrupole couplings lay typically 10% from the measured ones, but small ones can be far off, and in four salts with nearly degenerate d orbitals Fe's Mössbauer splittings were mostly 1.6 to 3 times too large."}, "notes": ["The gradients are for atoms at rest. Vzz is the tensor's principal value of largest size. A coupling is the size of eQVzz/h, for the isotope's tabulated quadrupole moment Q (Stone, IAEA, INDC(NDS)-0833, 2021).", "Spin–orbit coupling is left out, which can move the gradients at and beside Hf and Ta. In our tests it moved some heavy elements' by next to nothing, and Bi's in Bi₂Se₃ by over half.", "The gradients are those of the magnetic state, whose order, uneven filling of the orbitals or slight distortion can give a site a gradient or an asymmetry that the structure's symmetry forbids. Where it makes a site's atoms differ, the largest is given. An NQR line leaves out the hyperfine field of that order, which would split it.", "The remaining notes are on the crystal's structure and ground state.", "r²SCAN puts the magnetic metals Cr, Fe and Co too low in energy beside many of their compounds, so one that has been made can seem unstable, most of all where that element is among its competing phases.", "r²SCAN can give a metal moments that are too large, or that the real one lacks, and can choose the wrong order."], "caution": "Some of these results are doubtful; see the notes after them.", "structure": {"cell": {"a": 5.233, "b": 5.535, "c": 7.397}, "sites": [["Hf", "4e", 0, 0.25, 0.6243], ["Ta", "4a", 0, 0, 0], ["Cr", "4c", 0.25, 0.25, 0.25]], "relaxed_in": "r²SCAN", "starting_structure": "a guess, made by putting other elements into a structure that a learned potential had relaxed, and scaling its cell"}, "values": {"sites": {"Hf": {"Vzz_1e21_V_per_m2": -6.99, "asymmetry": 0.82, "isotope": "177Hf", "quadrupole_coupling_size_MHz": 569, "highest_NQR_line_MHz": 113}, "Ta": {"Vzz_1e21_V_per_m2": -7.98, "asymmetry": 0.97, "isotope": "181Ta", "quadrupole_coupling_size_MHz": 611, "highest_NQR_line_MHz": 118}, "Cr": {"Vzz_1e21_V_per_m2": -1.27, "asymmetry": 0.27, "Vzz_axis": "towards a neighbouring Cr", "isotope": "53Cr", "quadrupole_coupling_size_MHz": 4.62, "highest_NQR_line_MHz": 2.34}}}, "ground_state": {"method": "r²SCAN", "program": "dft", "energy_above_hull_meV_per_atom": 65, "magnetic_order": "antiferromagnetic"}, "notes_on_the_results": {"notes": ["By Löwdin's projections, Cr's d orbitals hold 5.08 electrons, and dxy + dx²−y² − (dxz + dyz)/2 − dz² is −0.07, with z along the axis of Vzz. These counts move charge from anions to cations, so they compare only between sites with like neighbours, and to about 0.03 electron. A positive imbalance makes Vzz more positive, but uneven p orbitals, which aren't counted, often outweigh it.", "At Hf and Ta, a coarser mesh of k-points may change the gradient by up to a quarter, or by 0.04 × 10²¹ V/m² where it is small.", "Where the asymmetry is near 1, Vzz's sign and axis say little."]}, "run_times": {"this_property": ["r²SCAN single point with electric field gradients, 2 runs (6 atoms, spin-polarised): 77 s (12×12×12 k-mesh) and 2.5 min (3,888 k-points) on 16 vCPUs (AMD EPYC).", "r²SCAN single point (6 atoms, 1,024 k-points, spin-polarised): 56 s on 16 vCPUs (AMD EPYC).", "Together these used 76 vCPU-minutes."]}}